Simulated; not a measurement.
{"formula": "CuS2Br", "space_group": "P2_1/c", "property": "relaxed structure and formation energy", "method": {"name": "r²SCAN+rVV10", "program": "dft", "known_error": "On layered crystals in our tests, it missed measured formation enthalpies by 0.08 eV per atom and volumes by 1.9% on average. Its competing phases and elements may have used any of our builds. Put on one zero, their energies agreed within 0.13 meV per atom in nine of ten, but about one magnetic run in fifty ended in another state."}, "notes": ["A learned potential took the relaxation's first steps, and DFT finished it. No distortion of lower symmetry was looked for, except any that an order of spins or orbitals brings, so the crystal may be unstable against one.", "The hull is built from a list of measured and predicted phases of these elements, in the same method. Most of those were relaxed by a learned potential and then loosely by DFT, which in a few left the potential's cell as it was.", "In our tests the cohesive energies of 22 transition metals missed by 0.4 eV per atom on average, and a compound carries its elements' errors in proportion.", "A label such as S1 counts that element's sites, in the structure's order.", "The formation energy is relative to fcc Cu, orthorhombic S₈ and solid Br₂.", "Our list of phases has no other structure of this formula, so none was compared.", "r²SCAN binds monovalent Cu in halides too weakly against divalent Cu and the metal, by 0.3 to 0.5 eV for each Cu atom in our tests against measurement. So it makes the real CuCl, CuBr and CuI unstable, and halides with less Cu too stable.", "r²SCAN+rVV10 puts Cu's and Ag's filled d levels too high, so such a compound's gap is typically 0.6 to 1.1 eV too narrow, and can close."], "values": {"formation_energy_eV_per_atom": -0.247, "energy_above_hull_meV_per_atom": 0, "cohesive_energy_eV_per_atom": 3.19, "band_gap_eV": 1.1, "gap_is_direct": true, "least_direct_gap_eV": 1.1, "density_g_per_cm3": 3.72, "volume_Å3_per_atom": 23.17, "magnetic_order": "none", "dimensions_of_bonding": 2, "is_polar": false, "nearest_neighbours_Å": {"S–S": 1.95, "Cu–S": 2.22, "Cu–Br": 2.41}, "neighbours": {"Cu": "2 S at 2.22 Å and 2 Br at 2.41 Å [CuS₂Br₂ tetrahedron, angles 102 to 118°]", "S1": "2 S at 1.95 and 2.45 Å and 1 Cu at 2.22 Å", "S2": "2 S at 1.95 and 2.45 Å and 1 Cu at 2.22 Å", "Br": "2 Cu at 2.41 Å (101° apart)"}, "shortest_distances_of_other_pairs_Å": {"Cu–Cu": 3.71}, "lowest_mixture_of_other_formulas": [{"formula": "CuBr2", "space_group": "C2/m", "share_of_atoms": 0.375, "formation_energy_eV_per_atom": -0.422, "structure_is_from": "the Materials Project"}, {"formula": "CuS2", "space_group": "Pnnm", "share_of_atoms": 0.375, "formation_energy_eV_per_atom": -0.214, "structure_is_from": "the Materials Project"}, {"formula": "S", "share_of_atoms": 0.25}], "energy_above_that_mixture_meV_per_atom": -9}, "structure": {"cell": {"a": 7.493, "b": 4.736, "c": 12.11, "beta": 120.38}, "sites": [["Cu", "4e", 0.1885, 0.2183, 0.2476], ["S", "4e", 0.3096, 0.533, 0.1661], ["S", "4e", 0.4413, 0.5984, 0.8307], ["Br", "4e", 0.1229, 0.0327, 0.8969]], "relaxed_in": "r²SCAN+rVV10", "before_relaxation": {"source": "a guess, made by putting other elements into another crystal's structure, and relaxing or resizing it with learned potentials", "space_group": "P2_1/c", "cell": {"a": 7.456, "b": 4.646, "c": 12.757, "beta": 114.8}, "sites": [["Cu", "4e", 0.1812, 0.1909, 0.2473], ["S", "4e", 0.3221, 0.5079, 0.1723], ["S", "4e", 0.428, 0.6299, 0.8244], ["Br", "4e", 0.1019, 0.0658, 0.8887]]}}, "notes_on_the_results": {"notes": ["Through its 2 S and 2 Br, Cu shares corners with 2 Cu (Cu–Br–Cu 101°).", "The strongest bonds, judged by their lengths, form layers, and the shortest contact between those is S–Br at 3.68 Å.", "No moments survive from a start with parallel spins.", "The band gap is direct, at a point near k = (0.42, 0, −0.42). The conduction bands are as low at Γ, to within 0.01 eV. Here k is in the reciprocal axes of the conventional cell."]}, "run_times": {"relaxation_and_ground_state": ["The learned potential PET-MAD, first guess at the structure, which DFT may not use (16 atoms): 18 s on 4 vCPUs (AMD EPYC).", "r²SCAN+rVV10 single point (16 atoms, 24 k-points, spin-polarised): 26 s on 4 vCPUs (Intel Xeon).", "r²SCAN+rVV10 relaxation, 3 runs (16 atoms): from 5 s (24 k-points, 2 steps) to 9 s (24 k-points, 9 steps) on 16 vCPUs (AMD EPYC), summing to 21 s.", "r²SCAN+rVV10 single point with band energies, 3 runs (16 atoms, 24 k-points): from 7 s (bands at 22 k-points) to 9 s (bands at 69 k-points) on 16 vCPUs (AMD EPYC), summing to 23 s.", "Together these used 15 vCPU-minutes."]}}